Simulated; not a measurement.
{"formula": "ZrRuSi", "space_group": "P-62m", "property": "Raman spectrum", "method": {"name": "harmonic modes at Γ, from force constants by perturbation theory in r²SCAN", "program": "The DFT code, with our own scripts for the modes and their symmetries", "known_error": "In our tests on 8 metals, half of 23 measured Raman lines were met within 2.1%, but three were 13 to 15% off."}, "notes": ["Only a few kinds of bond are examined in naming a mode's motion, so it may also stretch others.", "The lines' areas aren't calculated.", "The k-points can move a metal's low modes far: in our tests a denser mesh raised one by half in one metal, and made a large imaginary one real in another.", "The remaining notes are on the crystal's structure and ground state.", "A real form can lie above another if it is made at high pressure or temperature. DFT can also misrank two forms, as r²SCAN puts rutile above anatase, and hcp Co above bcc."], "caution": "Some of these results are doubtful; see the notes after them.", "structure": {"cell": {"a": 6.681, "c": 3.694}, "sites": [["Zr", "3f", 0.4146, 0, 0], ["Ru", "3g", 0.7559, 0, 0.5], ["Si", "1a", 0, 0, 0], ["Si", "2d", "1/3", "2/3", 0.5]], "relaxed_in": "r²SCAN", "starting_structure": "a measured one from the Crystallography Open Database"}, "values": {"lines_allowed_by_symmetry": 10, "strongest_line_cm-1": null, "strongest_line_percent_of_area": null, "strongest_line_efficiency_1e-9_per_cm_per_sr": null, "total_efficiency_1e-9_per_cm_per_sr": null, "lines": [{"frequency_cm-1": 133, "symmetry": "E′", "kinetic_energy_and_motion": "Zr 76%, Si 20%"}, {"frequency_cm-1": 147, "symmetry": "E″", "kinetic_energy_and_motion": "Ru 100%"}, {"frequency_cm-1": 165, "symmetry": "A1′", "kinetic_energy_and_motion": "Zr 100%"}, {"frequency_cm-1": 174, "symmetry": "E″", "kinetic_energy_and_motion": "Zr 100%"}, {"frequency_cm-1": 177, "symmetry": "E′", "kinetic_energy_and_motion": "Zr 50%, Ru 49%"}, {"frequency_cm-1": 217, "symmetry": "E′", "kinetic_energy_and_motion": "Ru 92%"}, {"frequency_cm-1": 244, "symmetry": "A1′", "kinetic_energy_and_motion": "Ru 100%"}, {"frequency_cm-1": 344, "symmetry": "E′", "kinetic_energy_and_motion": "Si 85%; stretches Ru–Si"}, {"frequency_cm-1": 359, "symmetry": "E′", "kinetic_energy_and_motion": "Si 94%; stretches Ru–Si"}, {"frequency_cm-1": 375, "symmetry": "E′", "kinetic_energy_and_motion": "Si 81%, Zr 17%; stretches Ru–Si"}], "optical_modes_by_where_symmetry_allows_them": {"Raman": "2A1′ + 2E″", "infrared": "3A2″", "Raman and infrared": "6E′", "neither Raman nor infrared": "A1″ + 2A2′"}}, "ground_state": {"method": "r²SCAN", "program": "dft", "energy_above_hull_meV_per_atom": 10, "magnetic_order": "none"}, "notes_on_the_results": {"notes": ["In r²SCAN the crystal has no gap, so any laser would be in resonance.", "Its harmonic spectrum, by frozen waves, has a mode of 86i cm⁻¹ at L, so the crystal may distort at 0 K, and all of this is for the undistorted structure.", "The remaining notes are on the crystal's structure and ground state.", "The crystal lies 10 meV per atom above another structure of this formula, one built by analogy with a form of HfRuSi, in space group Ima2."]}, "run_times": {"this_property": ["r²SCAN DFPT Γ-point phonons with their ground state (9 atoms, 832 k-points): 12 min on 16 vCPUs (AMD EPYC)."]}}